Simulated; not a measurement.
{"formula": "V4SnC2P", "space_group": "P-6m2", "property": "orbital make-up of the electronic states", "method": {"name": "r²SCAN, with Löwdin's projections of the states", "program": "our DFT code", "known_error": "In our tests on 61 crystals, our DFT code and VASP agreed within 0.05 eV on a centre and 1 point on a share nine times in ten, but another choice of orbitals often changes a share by 10 to 60% of itself, and typically moves a centre by 0.1 eV, or by 0.3 for an early metal's d and 0.7 for a metal's p."}, "notes": ["Our DFT code projects the states on free atoms' orbitals, made orthogonal by Löwdin's method, and our own script averages over energy, so counts and shares are approximate.", "A shell's centre is the mean energy of the middle 80% of its filled states, over all its element's atoms, and its marks are the means around their 10% and 90% points. Its count includes its share of the bonds, so a formally empty shell has one too.", "Energies are from the Fermi level, and states are counted down to −17 eV. A shell may have gaps between its marks, so its centre is a mean and needn't be a level. Weight in a distant band can pull a mark far out, and the centre too.", "Densities of states are of both spins, and are converged to about 5%, except beside narrow peaks and in dips. Those at the Fermi level are averaged over about 0.1 eV, so beside a steep edge they take in its tail.", "The rest of the states lies in shells that aren't named, such as most elements' outer s, or in no orbital, as between the atoms. Most metals' empty p shells aren't projected on, so their neighbours' counts and shares take in part of that weight.", "These states are calculated without spin–orbit coupling, which would split Sn 5p.", "The remaining notes are on the crystal's structure and ground state.", "r²SCAN puts grey tin, the reference for Sn, about 0.1 eV per atom too far below white tin, the metal (against the real difference in Mehl et al., arXiv:2010.07168). So a metal's formation energy can be about 0.1 eV too high for each Sn atom, as our fit to measured intermetallics also finds, with a wide scatter. That changes its energy above the hull only where elemental Sn is a competing phase.", "r²SCAN can give a metal moments that are too large, or that the real one lacks, and can choose the wrong order."], "caution": "The crystal's structure or ground state is in some doubt; see the notes after the results.", "structure": {"cell": {"a": 3.069, "c": 11.993}, "sites": [["V", "2g", 0, 0, 0.3645], ["V", "2h", "1/3", "2/3", 0.189], ["Sn", "1a", 0, 0, 0], ["C", "2i", "2/3", "1/3", 0.2718], ["P", "1d", "1/3", "2/3", 0.5]], "relaxed_in": "r²SCAN", "starting_structure": "a calculated one from the Open Quantum Materials Database"}, "values": {"filled_shells": {"V 3d": {"electrons_per_atom": 3.9, "centre_eV": -2.78, "lower_mark_eV": -6.8, "upper_mark_eV": -0.4}, "Sn 5s": {"electrons_per_atom": 1.4, "centre_eV": -7.99, "lower_mark_eV": -11.3, "upper_mark_eV": -3.4}, "Sn 5p": {"electrons_per_atom": 2.8, "centre_eV": null, "lower_mark_eV": null, "upper_mark_eV": -1.7}, "C 2p": {"electrons_per_atom": 3.3, "centre_eV": -4.51, "lower_mark_eV": -6.1, "upper_mark_eV": -3.2}, "P 3p": {"electrons_per_atom": 3.6, "centre_eV": -4.39, "lower_mark_eV": -7.1, "upper_mark_eV": -1.8}}, "states_at_the_fermi_level_per_eV_per_atom": 0.56, "mean_states_per_eV_per_atom_in_ranges_from_the_fermi_level": {"−1.5 to 0 eV": 0.47, "−0.3 to 0 eV": 0.58, "0 to 0.3 eV": 0.51, "0 to 1.5 eV": 0.89}, "shares_at_the_fermi_level_percent": {"V 3d": 87, "Sn 5p": 4, "C 2p": 3, "Sn 5s": 2, "P 3p": 1, "the rest": 4}, "states_at_the_fermi_level_per_eV_per_atom_of_its_element": {"V 3d": 0.97, "Sn 5s": 0.076, "Sn 5p": 0.16, "C 2p": 0.067, "P 3p": 0.06}}, "ground_state": {"method": "r²SCAN", "program": "our DFT code", "energy_above_hull_meV_per_atom": 73, "magnetic_order": "antiferromagnetic"}, "notes_on_the_results": {"notes": ["Part of Sn 5p lies far down, among the s bands, which pull its lower mark down to −9.1 eV, and can pull its centre too, which comes out at −4.11 eV, so neither is given as a value.", "Within 1.5 eV of the Fermi level the density of states, per eV and atom and averaged over about 0.1 eV, is highest (1.44) at +1.35 eV. Within 1.5 eV of the Fermi level it is lowest (0.27) at −0.95 eV.", "The remaining notes are on the crystal's structure and ground state.", "In its magnetic order, a distortion shifts atoms by up to 0.01 Å, which is averaged out in the structure that is given."]}, "run_times": {"this_property": ["Our DFT code, r²SCAN single point with density of states (16 atoms, 252 k-points, 1,638-point k-mesh for the density of states, spin-polarised): 2.4 min on 16 vCPUs (Intel Xeon)."]}}